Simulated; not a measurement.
{"formula": "CaAl2Si2O8", "space_group": "P-1", "property": "band gap", "method": {"name": "HSE06, without phonons or spin–orbit coupling, but for the values that name the coupling", "program": "dft"}, "structure": {"cell": {"a": 8.149, "b": 8.765, "c": 9.474, "alpha": 89.68, "beta": 82.3, "gamma": 84.89}, "sites": [["Ca", "2i", 0.1892, 0.0816, 0.0767], ["Ca", "2i", 0.2677, 0.4224, 0.5], ["Al", "2i", 0.0238, 0.7778, 0.555], ["Al", "2i", 0.1114, 0.7278, 0.0475], ["Al", "2i", 0.3802, 0.4324, 0.8101], ["Al", "2i", 0.4997, 0.0598, 0.3112], ["Si", "2i", 0.0016, 0.4458, 0.2061], ["Si", "2i", 0.1064, 0.07, 0.706], ["Si", "2i", 0.4044, 0.7607, 0.4459], ["Si", "2i", 0.4762, 0.7462, 0.9544], ["O", "2i", 0.0066, 0.0651, 0.331], ["O", "2i", 0.0088, 0.7002, 0.8982], ["O", "2i", 0.026, 0.12, 0.8703], ["O", "2i", 0.0664, 0.3778, 0.3531], ["O", "2i", 0.089, 0.2071, 0.5901], ["O", "2i", 0.1337, 0.5592, 0.1377], ["O", "2i", 0.1828, 0.4658, 0.7539], ["O", "2i", 0.2282, 0.6983, 0.5108], ["O", "2i", 0.2924, 0.8255, 0.0217], ["O", "2i", 0.295, 0.0102, 0.7122], ["O", "2i", 0.3725, 0.9148, 0.3596], ["O", "2i", 0.3955, 0.2802, 0.9289], ["O", "2i", 0.4329, 0.1314, 0.1536], ["O", "2i", 0.4455, 0.5958, 0.8723], ["O", "2i", 0.4748, 0.2154, 0.4325], ["O", "2i", 0.4974, 0.3887, 0.6414]], "relaxed_in": "r²SCAN", "starting_structure": "a calculated one from the Materials Project"}, "values": {"band_gap_eV": 6.72, "gap_type": "direct", "valence_top_at": "Γ", "conduction_bottom_at": "Γ", "least_direct_gap_eV": 6.72, "band_gap_with_spin_orbit_eV": 6.72}, "ground_state": {"method": "r²SCAN", "program": "dft", "energy_above_hull_meV_per_atom": 4, "band_gap_eV": 5.61, "magnetic_order": "none"}, "notes_on_the_results": {"notes": ["Spin–orbit coupling doesn't change the gap in r²SCAN on this structure, and so is taken not to change HSE06's."], "on_the_method": {"known_error": "In our tests on 19 crystals other than halides to which it gave over 6 eV, HSE06 missed the measured gap, mostly an edge of absorption, by 0.65 eV on average, and was usually too narrow."}}, "run_times": {"this_property": ["HSE06 single point (52 atoms, 12 k-points): 26 s on 32 vCPUs (AMD EPYC).", "r²SCAN+SOC single point with band energies (52 atoms, 16 k-points, with a search for the band edges over many further k-points): 53 s on 16 vCPUs (AMD EPYC).", "Together these used 28 vCPU-minutes.", "Of these, the runs added for a study of the band edges with spin–orbit coupling (methods run: r²SCAN+SOC) used 14 vCPU-minutes.", "A calculation may also rest on runs that weren't added for it."]}}